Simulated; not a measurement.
{"formula": "C9H13Cl2N3O4PtS", "space_group": "P-1", "property": "effective masses", "method": {"name": "r²SCAN+rVV10 without spin–orbit coupling or phonons, as the bare bands' conductivity masses, averaged over each edge's carriers at 300 K", "program": "The DFT code and BoltzTraP2 26.3.1"}, "notes": ["A carrier's mass is the harmonic mean over directions.", "The distance to the next band is the least at one k-point, among the states within 0.1 eV of the edge.", "A density-of-states mass gives the effective density of states at 300 K, and can lie under the conductivity mass where a band isn't parabolic.", "Spin–orbit coupling on its heavy atoms can change the masses markedly.", "Values are capped at 50 mₑ. A heavier mass is only rough, and the interpolation's noise can make it far too light.", "Coordinates of k are in the reciprocal axes of the conventional cell."], "caution": "The crystal's structure or ground state is in some doubt; see the notes after the results.", "values": {"electron_mass_mₑ": 20, "electron_masses_by_direction_mₑ": {"at 3° from [10−1]": 12, "at 30° from [101]": 16, "normal to the ac plane": "over 50"}, "electron_density_of_states_mass_mₑ": 9.2, "effective_density_of_conduction_states_at_300_K_per_cm3": 6.9e+20, "conduction_bottom_at": "zone-boundary point k = (0.5, 0, 0)", "distance_to_the_next_conduction_band_eV": 0.07, "hole_mass_mₑ": 15, "hole_masses_by_direction_mₑ": {"at 12° from b": 7.1, "at 16° from the normal to the bc plane": 20, "at 2° from the normal to the ab plane": "over 50"}, "hole_density_of_states_mass_mₑ": 8.8, "effective_density_of_valence_states_at_300_K_per_cm3": 6.5e+20, "valence_top_at": "zone-boundary point k = (0.5, −0.5, 0)", "distance_to_the_next_valence_band_eV": 0.04}, "structure": {"cell": {"a": 6.885, "b": 9.259, "c": 12.58, "alpha": 93.51, "beta": 95.69, "gamma": 111.52}, "sites": [["N", "2i", 0.0772, 0.1901, 0.0552], ["N", "2i", 0.2441, 0.9007, 0.4918], ["N", "2i", 0.3249, 0.1627, 0.5432], ["H", "2i", 0.0108, 0.1251, 0.6733], ["H", "2i", 0.0053, 0.595, 0.1785], ["H", "2i", 0.051, 0.5591, 0.3163], ["H", "2i", 0.1163, 0.4518, 0.2119], ["H", "2i", 0.1452, 0.9737, 0.1645], ["H", "2i", 0.1598, 0.7894, 0.5044], ["H", "2i", 0.2128, 0.7313, 0.8547], ["H", "2i", 0.2973, 0.9209, 0.4197], ["H", "2i", 0.3012, 0.73, 0.0661], ["H", "2i", 0.3502, 0.8175, 0.6855], ["H", "2i", 0.3633, 0.2768, 0.4215], ["H", "2i", 0.4226, 0.207, 0.8847], ["H", "2i", 0.4203, 0.5891, 0.0914], ["Pt", "2i", 0.4201, 0.3596, 0.6443], ["C", "2i", 0.0241, 0.8728, 0.8524], ["C", "2i", 0.0322, 0.0149, 0.1957], ["C", "2i", 0.0537, 0.0388, 0.7128], ["C", "2i", 0.1052, 0.5624, 0.2375], ["C", "2i", 0.1663, 0.8149, 0.8134], ["C", "2i", 0.186, 0.9751, 0.6682], ["C", "2i", 0.2432, 0.8638, 0.7189], ["C", "2i", 0.2561, 0.0166, 0.5634], ["C", "2i", 0.4213, 0.7043, 0.1158], ["O", "2i", 0.0294, 0.291, 0.0126], ["O", "2i", 0.2078, 0.1416, 0.025], ["O", "2i", 0.3452, 0.8596, 0.2783], ["O", "2i", 0.3761, 0.179, 0.4384], ["S", "2i", 0.3622, 0.7079, 0.2499], ["Cl", "2i", 0.1977, 0.4352, 0.5263], ["Cl", "2i", 0.486, 0.4073, 0.2476]], "relaxed_in": "r²SCAN+rVV10", "starting_structure": "a measured one from the Crystallography Open Database"}, "ground_state": {"method": "r²SCAN+rVV10", "program": "dft", "energy_above_hull_meV_per_atom": 392, "magnetic_order": "none"}, "notes_on_the_results": {"notes": ["The conduction band comes within 0.02 eV of its bottom at the zone-boundary point k = (0.5, −0.5, 0) too.", "Electrons, whose edge lies at the zone-boundary point k = (0.5, 0, 0): 11.7 mₑ at 3° from [10−1], 16.5 at 30° from [101] and 180 normal to the ac plane, with a harmonic mean of 19.8. Their band comes within 0.02 eV of that edge at the zone-boundary point k = (0.5, −0.5, 0), where the gap counts as direct. Their density-of-states mass, with all bands and valleys, is 9.15 mₑ. At the edge's own wavevector, the next band lies 0.12 eV higher. Among the states within 0.1 eV of the edge, that vertical distance falls to about 0.07 eV.", "Holes, whose edge lies at the zone-boundary point k = (0.5, −0.5, 0): 7.12 mₑ at 12° from b, 19.6 at 16° from the normal to the bc plane and 280 at 2° from the normal to the ab plane, with a harmonic mean of 15.4. Their density-of-states mass, with all bands and valleys, is 8.79 mₑ. At the edge's own wavevector, the next band lies 0.23 eV lower. Among the states within 0.1 eV of the edge, that vertical distance falls to about 0.04 eV.", "The remaining notes are on the crystal's structure and ground state.", "In our tests on crystals of molecules, so narrow a gap in r²SCAN+rVV10 was typically 25 to 40% narrower than HSE06's."], "on_the_method": {"known_error": "We have no test on crystals of molecules or on bands as narrow as its electrons' and holes', whose masses depend strongly on the functional, and whose real carriers often hop as small polarons."}}, "run_times": {"this_property": ["r²SCAN+rVV10 single point with band energies, 4 runs (66 atoms, 18 k-points): from 37 s (bands at 42 k-points) to 1.9 min (bands at 320 k-points) on 16 vCPUs, summing to 5.2 min.", "BoltzTraP2, band interpolation and Boltzmann transport (66 atoms, 4 bands, 252 irreducible k-points): 2 s on 4 vCPUs (Intel Xeon).", "Together these used 83 vCPU-minutes."]}}